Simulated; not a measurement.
{"formula": "Mg4InBi", "space_group": "P4/mmm", "property": "electric field gradients and quadrupole couplings", "method": {"name": "r²SCAN", "program": "dft", "known_error": "In our tests on 74 crystals, 83 quadrupole couplings of various elements lay typically 10% from the measured ones, and within 25% four times in five, though small ones can be far off."}, "notes": ["The gradients are for atoms at rest. Vzz is the tensor's principal value of largest size. A coupling is the size of eQVzz/h, for the isotope's tabulated quadrupole moment Q (Stone, IAEA, INDC(NDS)-0833, 2021, and for Bi arXiv:2503.19488). The gradients are calculated with harder PAW data than usual, which can change the gradients at elements other than Bi by about a tenth.", "Spin–orbit coupling is left out, which can move the gradients at and beside In and Bi. In our tests it moved some heavy elements' by next to nothing, and Bi's in Bi₂Se₃ by over half."], "caution": "Some of these results are doubtful; see the notes after them.", "values": {"sites": {"Mg": {"Vzz_1e21_V_per_m2": -1.24, "asymmetry": 0.63, "isotope": "25Mg", "quadrupole_coupling_size_MHz": 5.99, "highest_NQR_line_MHz": 1.68}, "In": {"Vzz_1e21_V_per_m2": 2.11, "asymmetry": 0.0, "isotope": "115In", "quadrupole_coupling_size_MHz": 39.4, "highest_NQR_line_MHz": 6.57}, "Bi": {"Vzz_1e21_V_per_m2": 3.39, "asymmetry": 0.0, "Vzz_axis": "along c", "isotope": "209Bi", "quadrupole_coupling_size_MHz": 34.6, "highest_NQR_line_MHz": 5.77}}}, "structure": {"cell": {"a": 4.825, "c": 6.908}, "sites": [["Mg", "4i", 0, 0.5, 0.2288], ["In", "1a", 0, 0, 0], ["Bi", "1d", 0.5, 0.5, 0.5]], "relaxed_in": "r²SCAN", "starting_structure": "a calculated one from the Alexandria database"}, "ground_state": {"method": "r²SCAN", "program": "dft", "energy_above_hull_meV_per_atom": 13, "magnetic_order": "none"}, "notes_on_the_results": {"notes": ["By Löwdin's projections, Bi's p orbital along the axis of Vzz holds 1.65 electrons, and the two across it 1.66 each on average. These counts move charge from anions to cations, so they compare only between sites with like neighbours, and to about 0.03 electron. In our tests an imbalance of under 0.2 electron followed the gradient poorly.", "At Mg and In, a coarser mesh of k-points may change the gradient by up to a quarter, or by 0.04 × 10²¹ V/m² where it is small."]}, "run_times": {"this_property": ["r²SCAN single point with electric field gradients (6 atoms, 2,304 k-points, 800 eV cutoff): 20 s on 16 vCPUs (AMD EPYC).", "r²SCAN single point with electric field gradients (6 atoms, 1,210 k-points, 800 eV cutoff): 30 s on 4 vCPUs (AMD EPYC).", "r²SCAN single point (6 atoms, 500 k-points): 12 s on 4 vCPUs (Intel Xeon).", "Together these used 8.1 vCPU-minutes."]}}